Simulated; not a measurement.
{"formula": "TbBi2O4Cl", "space_group": "P4/mmm", "property": "relaxed structure and formation energy", "method": {"name": "r²SCAN", "program": "our DFT code", "known_error": "On compounds of trivalent lanthanides with 4f in the core in our tests, it missed measured volumes by 1.5% and five formation enthalpies by 0.1 eV per atom on average. Its competing phases and elements may have used one too. Put on one zero, their energies agreed within 0.13 meV per atom in nine of ten, but about one magnetic run in fifty ended in another state."}, "notes": ["A learned potential took the relaxation's first steps, and DFT finished it. No distortion of lower symmetry was looked for, except any that an order of spins or orbitals brings, so the crystal may be unstable against one.", "The values with spin–orbit coupling rest on a further run, with no atom moved. All the others leave it out. In our tests on four compounds of Pb, formation energies lay 0.12 eV per atom below measured enthalpies on average without the coupling, and 0.03 below with it.", "The hull is built from a list of measured and predicted phases of these elements, in the same method. Most of those were relaxed by a learned potential and then loosely by DFT, which in a few left the potential's cell as it was.", "Our list of phases has no other structure of this formula, so none was compared.", "Tb is calculated as trivalent, with its 4f electrons held in the core, so their moment and levels are left out. Its PAW file is pslibrary's, regenerated with an added f projector that was set by agreement with VASP.", "The gap in r²SCAN is typically 20 to 30% too narrow, by our tests.", "With spin–orbit coupling a gap in r²SCAN is usually too narrow, so it needn't be nearer the real one than the gap without.", "Its values with spin–orbit coupling are our DFT code's without it, plus the changes that VASP finds in r²SCAN, since our DFT code can't add it with our PAW files that hold 4f electrons in the core."], "values": {"formation_energy_eV_per_atom": -2.24, "energy_above_hull_meV_per_atom": 0, "band_gap_eV": 1.85, "gap_is_direct": false, "least_direct_gap_eV": 2.13, "density_g_per_cm3": 8.35, "volume_Å3_per_atom": 16.81, "magnetic_order_without_4f_moments": "none", "formation_energy_with_spin_orbit_eV_per_atom": -2.148, "band_gap_with_spin_orbit_eV": 1.7, "least_direct_gap_with_spin_orbit_eV": 1.98, "dimensions_of_bonding": 3, "is_polar": false, "nearest_neighbours_Å": {"Bi–O": 2.23, "Tb–O": 2.38, "Bi–Cl": 3.39}, "neighbours": {"Tb": "8 O at 2.38 Å [TbO₈ cube]", "Bi": "4 O at 2.23 Å and 4 Cl at 3.39 Å", "O": "2 Bi at 2.23 Å and 2 Tb at 2.38 Å", "Cl": "8 Bi at 3.39 Å"}, "shortest_distances_of_other_pairs_Å": {"Tb–Bi": 3.7, "Tb–Tb": 3.87, "Bi–Bi": 3.87}, "lowest_mixture_of_other_formulas": [{"formula": "Tb3Bi5O12", "space_group": "I-43m", "share_of_atoms": 0.5, "formation_energy_eV_per_atom": -2.287, "structure_is_by_analogy": true}, {"formula": "BiOCl", "space_group": "P4/nmm", "share_of_atoms": 0.375, "formation_energy_eV_per_atom": -1.415, "structure_is_from": "the Materials Project"}, {"formula": "Tb2O3", "space_group": "Ia-3", "share_of_atoms": 0.125, "formation_energy_eV_per_atom": -3.864, "structure_is_from": "the Materials Project"}], "energy_above_that_mixture_meV_per_atom": -83}, "measured": ["Measured at an unlisted temperature: a = 3.863 Å and c = 8.914 Å (Schmidt et al., Zeitschrift für anorganische und allgemeine Chemie 626, 125, 2000; COD 1526495). The relaxed volume is 1.1% larger. In the measured cell, the relaxed fractional coordinates put every atom within 0.04 Å of its measured place.", "Measured: volume 16.63 Å³/atom (diffraction)."], "structure": {"cell": {"a": 3.868, "c": 8.989}, "sites": [["Tb", "1a", 0, 0, 0], ["Bi", "2h", 0.5, 0.5, 0.2776], ["O", "4i", 0, 0.5, 0.1547], ["Cl", "1b", 0, 0, 0.5]], "relaxed_in": "r²SCAN", "before_relaxation": {"source": "a measured one from the Crystallography Open Database", "space_group": "P4/mmm", "cell": {"a": 3.863, "c": 8.914}, "sites": [["Tb", "1a", 0, 0, 0], ["Bi", "2h", 0.5, 0.5, 0.2818], ["O", "4i", 0, 0.5, 0.158], ["Cl", "1b", 0, 0, 0.5]]}}, "notes_on_the_results": {"notes": ["The formation energy is relative to hcp Tb (with weak ferromagnetic 5d moments in r²SCAN; another order or stacking of that metal may lie slightly lower), rhombohedral Bi, O₂ molecules and Cl₂ molecules.", "The relaxed crystal is itself among the listed phases, one from the Materials Project, and the Materials Project or the COD lists a sample in its space group.", "Formation energies here have false steps from one lanthanide to the next. In our tests against measurement, and relative to La₂O₃, the sesquioxides in plain r²SCAN are bound too weakly by 0.4 eV for each Pr, 0.25 for Nd and 0.1 for Sm, and too strongly for Tb to Tm. The steps are smaller in alloys. The energy above the hull mostly cancels these steps. These calculations overstate the lanthanides' contraction. In our r²SCAN tests against measured cells, insulators' volumes were typically 2% too large with Pr or Nd and 1 to 2% too small with Dy to Tm, against 0.5% too large with Y, La or Lu.", "No moments survive from a start with parallel spins.", "The band gap is indirect, from R to Γ. The least direct gap lies at Γ.", "In VASP's r²SCAN, the gap with spin–orbit coupling is 1.68 eV, against 1.84 eV without it. Its band edges weren't searched for again with spin–orbit coupling, so its gap with that may be too wide."]}, "run_times": {"relaxation_and_ground_state": ["Our DFT code, r²SCAN single point (8 atoms, 72 k-points, spin-polarised): 6 s on 4 vCPUs (AMD EPYC).", "Our DFT code, r²SCAN relaxation, 2 runs (8 atoms): 7 s (294 k-points, 2 steps) and 10 s (72 k-points, 6 steps) on 4 vCPUs (AMD EPYC).", "Our DFT code, r²SCAN single point with band energies, 3 runs (8 atoms, 72 k-points): from 4 s (bands at 14 k-points) to 11 s (bands at 64 k-points) on 4 vCPUs (AMD EPYC), summing to 20 s."]}}